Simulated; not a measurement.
{"formula": "Rh3Zn8", "space_group": "C2/m", "property": "relaxed structure and formation energy", "method": {"name": "r²SCAN", "program": "dft", "known_error": "On alloys and other crystals with few anions or none in our tests, it missed measured formation enthalpies by 0.05 eV per atom and volumes by 1.5% on average. Its competing phases and elements may have used any of our builds. Put on one zero, their energies agreed within 0.13 meV per atom in nine of ten, but about one magnetic run in fifty ended in another state."}, "notes": ["A learned potential took the relaxation's first steps, and DFT finished it. No distortion of lower symmetry was looked for, except any that an order of spins or orbitals brings, so the crystal may be unstable against one.", "The hull is built from a list of measured and predicted phases of these elements, in the same method. Most of those were relaxed by a learned potential and then loosely by DFT, which in a few left the potential's cell as it was.", "In our tests the cohesive energies of 22 transition metals missed by 0.4 eV per atom on average, and a compound carries its elements' errors in proportion.", "The states at the Fermi level are averaged over about 0.1 eV.", "A label such as Rh1 counts that element's sites, in the structure's order.", "The formation energy is relative to fcc Rh and hcp Zn.", "Our list of phases has no other structure of this formula, so none was compared."], "values": {"formation_energy_eV_per_atom": -0.354, "energy_above_hull_meV_per_atom": 48, "cohesive_energy_eV_per_atom": 2.91, "band_gap_eV": 0.0, "states_at_fermi_level_per_eV_per_atom": 0.36, "unenhanced_sommerfeld_coefficient_mJ_per_K2_per_mol_of_atoms": 0.86, "density_g_per_cm3": 9.29, "volume_Å3_per_atom": 13.51, "magnetic_order": "none", "dimensions_of_bonding": 3, "is_polar": false, "nearest_neighbours_Å": {"Rh–Zn": 2.57, "Zn–Zn": 2.6}, "neighbours": {"Rh1": "12 Zn (4 at 2.58, 6 at 2.69 and 2 at 2.78 Å) [cuboctahedron]", "Rh2": "11 Zn at 2.57 to 2.81 Å and 1 Rh at 2.94 Å [cuboctahedron]", "Zn1": "8 Zn at 2.61 to 2.72 Å and 4 Rh (3 at 2.66 and 1 at 2.78 Å) [cuboctahedron]", "Zn2": "8 Zn at 2.60 to 2.74 Å and 4 Rh (1 at 2.67 and 3 at 2.69 Å) [cuboctahedron]", "Zn3": "7 Zn at 2.63 to 2.83 Å and 5 Rh (2 at 2.65, 2 at 2.70 and 1 at 2.81 Å) [cuboctahedron]", "Zn4": "4 Rh (2 at 2.57 and 2 at 2.58 Å) and 8 Zn at 2.68 to 2.83 Å [cuboctahedron]"}, "lowest_mixture_of_other_formulas": [{"formula": "Rh2Zn5", "space_group": "Pbam", "share_of_atoms": 0.636, "formation_energy_eV_per_atom": -0.411, "structure_is_by_analogy": true}, {"formula": "RhZn3", "space_group": "I4/mmm", "share_of_atoms": 0.364, "formation_energy_eV_per_atom": -0.386, "structure_is_from": "Alexandria"}], "energy_above_that_mixture_meV_per_atom": 48}, "structure": {"cell": {"a": 8.702, "b": 3.625, "c": 9.654, "beta": 102.58}, "sites": [["Rh", "2a", 0, 0, 0], ["Rh", "4i", 0.0893, 0, 0.6478], ["Zn", "4i", 0.1851, 0, 0.2737], ["Zn", "4i", 0.2714, 0, 0.9092], ["Zn", "4i", 0.3649, 0, 0.54], ["Zn", "4i", 0.4567, 0, 0.1776]], "relaxed_in": "r²SCAN", "before_relaxation": {"source": "a calculated one from the Alexandria database", "space_group": "C2/m", "cell": {"a": 8.779, "b": 3.731, "c": 9.665, "beta": 102.27}, "sites": [["Rh", "2a", 0, 0, 0], ["Rh", "4i", 0.0878, 0, 0.6475], ["Zn", "4i", 0.1869, 0, 0.2736], ["Zn", "4i", 0.2715, 0, 0.9093], ["Zn", "4i", 0.365, 0, 0.5401], ["Zn", "4i", 0.4575, 0, 0.1774]]}}, "notes_on_the_results": {"notes": ["The relaxed crystal is itself among the listed phases, one from Alexandria.", "No lower state came from starting with parallel or opposed spins."]}, "run_times": {"relaxation_and_ground_state": ["The learned potential PET-MAD, first guess at the structure, which DFT may not use (11 atoms): 10 s on 4 vCPUs (Intel Xeon).", "r²SCAN single point, 5 runs (11 atoms): from 11 s to 15 s (both of those: 240 k-points, light settings) on 4 vCPUs (AMD EPYC), summing to 66 s.", "r²SCAN single point, 9 runs: from 8 s (11 atoms, 225 k-points, spin-polarised, light settings) to 21 s (22 atoms, 120 k-points, spin-polarised, light settings) on 16 vCPUs (AMD EPYC), summing to 1.8 min.", "r²SCAN relaxation, 2 runs (11 atoms): 15 s (288 k-points, 6 steps) and 24 s (588 k-points, 5 steps) on 16 vCPUs (AMD EPYC).", "r²SCAN single point with band energies (11 atoms, 384 k-points, bands at 448 k-points): 16 s on 16 vCPUs (AMD EPYC).", "Together these used 49 vCPU-minutes."]}}